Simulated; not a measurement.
{"formula": "Rh2SnBi", "space_group": "P2_1/c", "property": "relaxed structure and formation energy", "method": {"name": "r²SCAN", "program": "dft", "known_error": "On compounds other than oxides and halides in our tests, it missed measured formation enthalpies by 0.06 eV per atom and volumes by 1.6% on average. Its competing phases and elements may have used any of our builds. Put on one zero, their energies agreed within 0.13 meV per atom in nine of ten, but about one magnetic run in fifty ended in another state."}, "notes": ["A learned potential took the relaxation's first steps, and DFT finished it. No distortion of lower symmetry was looked for, except any that an order of spins or orbitals brings, so the crystal may be unstable against one.", "The values with spin–orbit coupling rest on a further run, with no atom moved. All the others leave it out. In our tests on four compounds of Pb, formation energies lay 0.12 eV per atom below measured enthalpies on average without the coupling, and 0.03 below with it.", "The hull is built from a list of measured and predicted phases of these elements, in the same method. Most of those were relaxed by a learned potential and then loosely by DFT, which in a few left the potential's cell as it was.", "In our tests the cohesive energies of 22 transition metals missed by 0.4 eV per atom on average, and a compound carries its elements' errors in proportion.", "Without spin–orbit coupling, which lowers free atoms of Tl, Pb, Bi and Po, the cohesive energy is too high.", "The states at the Fermi level are averaged over about 0.1 eV.", "A label such as Rh1 counts that element's sites, in the structure's order.", "The formation energy is relative to fcc Rh, grey Sn and rhombohedral Bi.", "Our list of phases has no other structure of this formula, so none was compared.", "r²SCAN puts grey tin, the reference for Sn, about 0.1 eV per atom too far below white tin, the metal (against the real difference in Mehl et al., arXiv:2010.07168). So a metal's formation energy can be about 0.1 eV too high for each Sn atom, as our fit to measured intermetallics also finds, with a wide scatter. That changes its energy above the hull only where elemental Sn is a competing phase."], "structure": {"cell": {"a": 7.933, "b": 6.711, "c": 5.882, "beta": 90}, "sites": [["Rh", "4e", 0.1172, 0.2067, 0.4953], ["Rh", "4e", 0.3658, 0.71, 0.0065], ["Sn", "4e", 0.1215, 0.584, 0.2979], ["Bi", "4e", 0.372, 0.0905, 0.2058]], "relaxed_in": "r²SCAN", "before_relaxation": {"source": "a calculated one from the Alexandria database", "space_group": "P2_1/c", "cell": {"a": 8.031, "b": 6.709, "c": 5.945, "beta": 90.01}, "sites": [["Rh", "4e", 0.1168, 0.2041, 0.4941], ["Rh", "4e", 0.3654, 0.7071, 0.0078], ["Sn", "4e", 0.1217, 0.5859, 0.2999], ["Bi", "4e", 0.3723, 0.0931, 0.2045]]}}, "values": {"formation_energy_eV_per_atom": -0.352, "energy_above_hull_meV_per_atom": 0, "cohesive_energy_eV_per_atom": 4.46, "band_gap_eV": 0.0, "states_at_fermi_level_per_eV_per_atom": 0.22, "unenhanced_sommerfeld_coefficient_mJ_per_K2_per_mol_of_atoms": 0.52, "density_g_per_cm3": 11.31, "volume_Å3_per_atom": 19.57, "magnetic_order": "none", "formation_energy_with_spin_orbit_eV_per_atom": -0.311, "band_gap_with_spin_orbit_eV": 0.0, "states_at_fermi_level_with_spin_orbit_per_eV_per_atom": 0.22, "dimensions_of_bonding": 3, "is_polar": false, "nearest_neighbours_Å": {"Rh–Sn": 2.64, "Rh–Bi": 2.68}, "neighbours": {"Rh1": "4 Sn at 2.64 to 2.79 Å, 2 Bi at 2.73 and 2.76 Å and 4 Rh (2 at 3.00, 1 at 3.34 and 1 at 3.42 Å)", "Rh2": "2 Sn at 2.68 and 2.72 Å, 4 Bi at 2.68 to 2.81 Å and 2 Rh at 2.99 Å", "Sn": "6 Rh at 2.64 to 2.79 Å, 1 Sn at 3.26 Å and 1 Bi at 3.33 Å", "Bi": "6 Rh at 2.68 to 2.81 Å, 1 Sn at 3.33 Å and 1 Bi at 3.39 Å"}, "lowest_mixture_of_other_formulas": [{"formula": "Rh4Sn3Bi", "space_group": "Pm", "share_of_atoms": 0.4, "formation_energy_eV_per_atom": -0.418, "structure_is_by_analogy": true}, {"formula": "RhBi2", "space_group": "P2_1/c", "share_of_atoms": 0.3, "formation_energy_eV_per_atom": -0.22, "structure_is_from": "the Materials Project"}, {"formula": "Rh2Sn", "space_group": "Pnma", "share_of_atoms": 0.3, "formation_energy_eV_per_atom": -0.373, "structure_is_from": "the Materials Project"}], "energy_above_that_mixture_meV_per_atom": -7}, "notes_on_the_results": {"notes": ["The relaxed crystal is itself among the listed phases, one from OQMD.", "No lower state came from starting with parallel spins.", "Its electrons could fill whole bands, but these overlap the next by at least 0.90 eV."]}, "run_times": {"relaxation_and_ground_state": ["The learned potential PET-MAD, first guess at the structure, which DFT may not use (16 atoms): 12 s on 4 vCPUs (AMD EPYC).", "r²SCAN single point (16 atoms, 36 k-points, spin-polarised): 32 s on 4 vCPUs (Intel Xeon).", "r²SCAN single point, 4 runs (16 atoms): from 11 s (120 k-points, light settings) to 20 s (280 k-points) on 16 vCPUs (Intel Xeon), summing to 63 s.", "r²SCAN relaxation (16 atoms, 120 k-points, 8 steps): 27 s on 16 vCPUs (Intel Xeon).", "r²SCAN single point with band energies (16 atoms, 144 k-points, bands at 218 k-points): 21 s on 16 vCPUs (Intel Xeon).", "r²SCAN single point with density of states (16 atoms, 60 k-points, 480-point k-mesh for the density of states): 22 s on 16 vCPUs (Intel Xeon).", "r²SCAN+SOC single point with density of states (16 atoms, 60 k-points, 480-point k-mesh for the density of states): 2.3 min on 16 vCPUs (Intel Xeon).", "Together these used 75 vCPU-minutes."]}}